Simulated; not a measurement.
{"formula": "K2IrAgH6", "space_group": "P-3m1", "property": "electric field gradients and quadrupole couplings", "method": {"name": "r²SCAN", "program": "dft", "known_error": "These runs use's own PAW data, which differ from the ground state's."}, "notes": ["The gradients are for atoms at rest. Vzz is the tensor's principal value of largest size. A coupling is the size of eQVzz/h, for the isotope's tabulated quadrupole moment Q (Stone, IAEA, INDC(NDS)-0833, 2021).", "Spin–orbit coupling is left out, which can move the gradients at and beside Ir. In our tests it moved some heavy elements' by next to nothing, and Bi's in Bi₂Se₃ by over half.", "Our tests had no ²H.", "The remaining notes are on the crystal's structure and ground state.", "The gap in r²SCAN is typically 20 to 30% too narrow, by our tests.", "With spin–orbit coupling a gap in r²SCAN is usually too narrow, so it needn't be nearer the real one than the gap without."], "values": {"sites": {"K": {"Vzz_1e21_V_per_m2": 2.53, "asymmetry": 0.0, "isotope": "39K", "quadrupole_coupling_size_MHz": 3.69, "highest_NQR_line_MHz": 1.85}, "Ir": {"Vzz_1e21_V_per_m2": 9.91, "asymmetry": 0.0, "Vzz_axis": "along c", "isotope": "191Ir", "quadrupole_coupling_size_MHz": 196, "highest_NQR_line_MHz": 97.8}, "Ag": {"Vzz_1e21_V_per_m2": -21.7, "asymmetry": 0.0}, "H": {"Vzz_1e21_V_per_m2": 1.14, "asymmetry": 0.04, "isotope": "2H", "quadrupole_coupling_size_MHz": 0.079, "highest_NQR_line_MHz": 0.06}}}, "structure": {"cell": {"a": 5.715, "c": 5.36}, "sites": [["K", "2d", "1/3", "2/3", 0.2127], ["Ir", "1a", 0, 0, 0], ["Ag", "1b", 0, 0, 0.5], ["H", "6i", 0.1415, 0.8585, 0.8271]], "relaxed_in": "r²SCAN", "starting_structure": "a calculated one from the Alexandria database"}, "ground_state": {"method": "r²SCAN", "program": "dft", "energy_above_hull_meV_per_atom": 31, "magnetic_order": "none"}, "notes_on_the_results": {"notes": ["By Löwdin's projections in the DFT code, Ir's d orbitals hold 8.15 electrons, and dxy + dx²−y² − (dxz + dyz)/2 − dz² is +0.07, with z along the axis of Vzz. These counts move charge from anions to cations, so they compare only between sites with like neighbours, and to about 0.03 electron. A positive imbalance makes Vzz more positive, but uneven p orbitals, which aren't counted, often outweigh it.", "The gradient at Ir is less sure than the known error says."]}, "run_times": {"this_property": ["r²SCAN single point with electric field gradients (10 atoms, 336 k-points): 11 s on 4 vCPUs (Intel Xeon).", "r²SCAN single point (10 atoms, 336 k-points): 14 s on 4 vCPUs (Intel Xeon).", "Together these used 1.7 vCPU-minutes."]}}